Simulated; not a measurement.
{"formula": "CuPd2F6", "space_group": "P4_2/mnm", "property": "band gap and magnetic moments under pressure", "method": {"name": "r²SCAN, from cells of slightly less and more volume with the shape and atoms relaxed, at 0 K", "program": "dft", "known_error": "In our tests of r²SCAN on nine mostly stiff crystals without moments, the gap's dE/d ln V was on average 1.0 eV from the measured one and its dE/dP 7 meV per GPa, though a soft crystal's error per GPa can be many times that, and those tests say nothing of a magnet's slopes."}, "notes": ["The remaining notes are on the crystal's structure and ground state.", "r²SCAN can choose the wrong magnetic order, or give one to a crystal that really has none."], "caution": "Some of these results are doubtful; see the notes after them.", "values": {"gap_slope_with_pressure_meV_per_GPa": -8.0, "gap_slope_with_log_volume_eV": 0.88, "least_direct_gap_slope_with_log_volume_eV": 0.55, "log_moment_slope_with_log_volume": 0.12, "hydrostatic_bulk_modulus_GPa": 111}, "structure": {"cell": {"a": 4.846, "c": 9.968}, "sites": [["Cu", "2a", 0, 0, 0], ["Pd", "4e", 0, 0, 0.3355], ["F", "4f", 0.2801, 0.2801, 0], ["F", "8j", 0.3096, 0.3096, 0.3368]], "relaxed_in": "r²SCAN", "starting_structure": "a calculated one from the Alexandria database"}, "ground_state": {"method": "r²SCAN", "program": "dft", "energy_above_hull_meV_per_atom": 24, "band_gap_eV": 0.57, "magnetic_order": "antiferromagnetic"}, "notes_on_the_results": {"notes": ["With 2% less and more volume (steps of 0.02 in ln V), and the shape and atoms relaxed, in the same magnetic order, the pressure changes by +2.32 and −2.11 GPa, which is a bulk modulus of 111 GPa. Each 1% of volume changes a by 0.41% and c by 0.18%.", "The r²SCAN gap changes by −18 meV when squeezed and by +18 meV when stretched, so dE/d ln V is 0.88 eV and dE/dP is −8.0 meV per GPa.", "The least direct gap changes by −11 meV when squeezed and by +11 meV when stretched, so its dE/d ln V is 0.55 eV and its dE/dP is −5.0 meV per GPa.", "The integral of the spin density's size, which is 0.48 μB per atom, changes by −0.26% when squeezed and by +0.24% when stretched, so d ln m/d ln V is 0.12.", "Its elastic constants didn't settle whether the structure is mechanically stable, and these results are for it with its symmetry kept.", "A slope of under 1 eV in the volume is within the method's error, so even its sign is unsure.", "The remaining notes are on the crystal's structure and ground state.", "Without a U, the gap in r²SCAN of a compound with moments on an open d shell can be several times too narrow."]}, "run_times": {"this_property": ["r²SCAN relaxation in a fixed cell, 5 runs (18 atoms, 192 k-points, spin-polarised): from 16 s (1 step) to 25 s (3 steps) on 16 vCPUs (AMD EPYC), summing to 1.7 min.", "r²SCAN single point with band energies, 3 runs (18 atoms, 192 k-points, bands at 30 k-points, spin-polarised): 14 to 17 s each on 16 vCPUs (AMD EPYC), summing to 47 s.", "Together these used 40 vCPU-minutes."]}}